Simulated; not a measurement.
{"what": "Decomposition of WO2Cl in the gas", "formula": "WO2Cl", "about": "The first step by which one uncharged molecule falls into two, in the gas, which competes with atomic layer deposition. Routes of several steps, chains of radicals, reactions between molecules and those on surfaces weren't searched, and any of them can be far faster. The molecule is a precursor, a co-reactant or a possible by-product of a cycle that deposits a conductor, and may never have been made. Formulas show which atoms are joined, and no multiple bonds.", "method": {"program": "The DFT code, in Gaussian basis sets, with all electrons and scalar relativity (X2C), but for the values that are marked as in plane waves.", "search": "The learned potential OrbMol-v2 searched each species' shapes, conformers and spins. It also ranked the breaking of every bond outside a ring, and the usual eliminations, in which an atom or group moves through a ring of up to six to another that then leaves. It sought the saddles of up to six with low products. DFT followed the loss of each ligand from a metal, and what the potential found likeliest of the rest. Retro-ene steps, those that break two bonds of a ring, and most within one alkyl group weren't searched.", "structures": "The lowest few forms of each low spin, and the saddles, were relaxed in PBE0-D3(BJ), which also gave the harmonic vibrations. That used x2c-TZVPPall on C and H, and the energies' basis on other atoms.", "energies": "Single points on those structures, each with a search for lower electronic states, in x2c-TZVPPall (quadruple zeta from K on) with added diffuse functions, and with no counterpoise correction. Open shells are unrestricted, and so is a singlet where that lowers it. Each species has the spin that is lowest in ωB97M-V, which is the main method, and a saddle has the molecule's. ωB97M(2) is a double hybrid, which can fail badly for a partly filled d shell.", "CCSD(T)": "On restricted Hartree–Fock orbitals, in x2c-TZVPPall, plus MP2's change on going to x2c-QZVPPall with added diffuse functions. Hf to Hg instead have cc-pwCVTZ-PP and cc-pwCVQZ-PP, with core potentials. The valence is correlated, with any shells just under it. It isn't extrapolated to a complete basis.", "plane_waves": "Four functionals that are used on metals' surfaces are shown for comparison, and enter no rate. They are PAW single points on the same structures and spins, with 10 Å or more between periodic images, and cutoffs centred on 510 or 570 eV. RPBE has no dispersion, and optB88-vdW is close kin to rev-vdW-DF2, so their agreement shows little.", "thermal_terms": "An ideal gas of rigid rotors with unscaled harmonic vibrations, in one conformer. The entropy of modes under about 100 cm⁻¹ is damped by Grimme's formula. All the methods share these terms, and the spin–orbit shift.", "charges_and_bond_orders": "Intrinsic charges come from the DFT code's own form of intrinsic atomic orbitals, and bond orders are Wiberg–Mayer indices in similar orbitals.", "rates": "A channel with a saddle has transition-state theory's rate, with no tunnelling. One without is a rough ceiling, as no path was calculated: the equilibrium constant, times the rate at which its products would rejoin at every collision of hard spheres 5 Å across. That ceiling and kT/h cap every channel. A barrier to rejoining, a change of spin or the need to line up can make the real rate lower by powers of ten. Each is then slowed to 100 Pa of N2 by Lindemann and Hinshelwood's formula, with strong collisions and harmonic states. They're forward rates alone, and an error of 10 kJ/mol changes one 8-fold at 300 °C. The shared entropies' error can be tenfold too, and isn't in the spread."}, "check_against_measurements": "On 30 measured transition metals' bond enthalpies (nearly all to F, Cl or methyl, and none of them to Zr or Hf), ωB97M-V is off by a mean of 18 kJ/mol (4.8%), and passes the marks that were set beforehand. Against 5 measured rates of silanes' and aluminium alkyls' eliminations at high pressure, the rates were off by a mean factor of 18.1 in ωB97M-V, 19.8 in PBE0-D3(BJ) and 86.0 in r²SCAN-D4. As free-energy barriers, in ωB97M-V, 8 differences between them of over 0.2 eV (0.68 on average) were 29% off, and 100% had the right sign. So ωB97M-V missed our pass mark (tenfold, with differences under 50% off and 85% right in sign). No transition metal's rate was checked, nor the slowing at low pressure.", "searched": {"starts_of_the_molecule": 20, "channels_ranked_by_the_learned_potential": 3, "saddles_sought": 0, "saddles_that_it_found": 0}, "doubts": ["Some of these results are doubtful; see the notes after them."], "channels": [{"reaction": "WO2Cl → WO2 + Cl", "how": "a ligand leaves the metal", "products_less_the_molecule": {"enthalpy_at_298_K_kJ_per_mol": {"ωB97M-V": 470.2, "PBE0-D3(BJ)": 474.3, "r²SCAN-D4": 481.7, "ωB97M(2)": 467.0, "CCSD(T)": 447.8}, "agreement": "They agree on its sign, and span 34 kJ/mol, or 7% of ωB97M-V's.", "the_same_in_plane_waves": {"rev-vdW-DF2": 457.6, "r²SCAN+rVV10": 479.7, "optB88-vdW": 454.1, "RPBE": 441.0}, "spin–orbit_shift_within_those_kJ_per_mol (self-consistent two-component PBE0's)": -5.6, "PBE0-D3(BJ)_entropy_at_298_K_and_1_bar_J_per_mol_K": 110}, "ceiling_on_the_forward_rate_at_300_°C": {"log10_per_s_in_100_Pa_of_N2": {"ωB97M-V": -29.3, "PBE0-D3(BJ)": -29.6, "r²SCAN-D4": -30.3, "ωB97M(2)": -29.0, "CCSD(T)": -27.3}, "in_ωB97M-V": {"at_high_pressure": {"log10_per_s": -27.2, "Arrhenius_energy_kJ_per_mol": 469, "log10_of_the_prefactor_per_s": 15.5}, "log10_of_the_share_of_10_Pa_of_this_reactant_that_this_step_alone_would_split_at_equilibrium": -16.5}}}, {"reaction": "WO2Cl → WOCl + O", "how": "a ligand leaves the metal", "products_less_the_molecule": {"enthalpy_at_298_K_kJ_per_mol": {"ωB97M-V": 667.5, "PBE0-D3(BJ)": 663.0, "r²SCAN-D4": 701.4, "ωB97M(2)": 693.8, "CCSD(T)": 683.6}, "agreement": "They agree on its sign, and span 38 kJ/mol, or 6% of ωB97M-V's.", "the_same_in_plane_waves": {"rev-vdW-DF2": 744.9, "r²SCAN+rVV10": 703.0, "optB88-vdW": 734.1, "RPBE": 696.9}, "spin–orbit_shift_within_those_kJ_per_mol (self-consistent two-component PBE0's)": -2.9, "PBE0-D3(BJ)_entropy_at_298_K_and_1_bar_J_per_mol_K": 142}, "ceiling_on_the_forward_rate_at_300_°C": {"log10_per_s_in_100_Pa_of_N2": {"ωB97M-V": -46.3, "PBE0-D3(BJ)": -45.9, "r²SCAN-D4": -49.3, "ωB97M(2)": -48.7, "CCSD(T)": -47.8}, "in_ωB97M-V": {"at_high_pressure": {"log10_per_s": -43.4, "Arrhenius_energy_kJ_per_mol": 667, "log10_of_the_prefactor_per_s": 17.4}, "log10_of_the_share_of_10_Pa_of_this_reactant_that_this_step_alone_would_split_at_equilibrium": -24.7}}}], "these_channels_together": {"conditions": "10 Pa of the vapour in 100 Pa of N2. In ωB97M-V at 300 °C the fastest is WO2Cl → WO2 + Cl, which has only a ceiling. It's for single molecules, with no oligomer counted.", "fastest_of_them_at_300_°C": "the same in every method", "log10_of_the_ceiling_on_the_forward_rate_per_s": {"100 °C": {"ωB97M-V": -51.7, "PBE0-D3(BJ)": -52.3, "r²SCAN-D4": -53.3, "ωB97M(2)": -51.3, "CCSD(T)": -48.7}, "200 °C": {"ωB97M-V": -38.1, "PBE0-D3(BJ)": -38.5, "r²SCAN-D4": -39.3, "ωB97M(2)": -37.8, "CCSD(T)": -35.7}, "300 °C": {"ωB97M-V": -29.3, "PBE0-D3(BJ)": -29.6, "r²SCAN-D4": -30.3, "ωB97M(2)": -29.0, "CCSD(T)": -27.3}, "400 °C": {"ωB97M-V": -23.1, "PBE0-D3(BJ)": -23.4, "r²SCAN-D4": -24.0, "ωB97M(2)": -22.9, "CCSD(T)": -21.5}}, "spread_across_methods_in_powers_of_ten": {"100 °C": 4.6, "200 °C": 3.6, "300 °C": 2.9, "400 °C": 2.5}, "°C_at_which_the_ceiling_on_the_forward_rate_reaches_0.01_per_s": {"ωB97M-V": "over 800", "PBE0-D3(BJ)": "over 800", "r²SCAN-D4": "over 800", "ωB97M(2)": "over 800", "CCSD(T)": "over 800"}, "°C_at_which_WO2Cl → WO2 + Cl_alone_would_split_1%_of_10_Pa_of_its_reactant_at_equilibrium": {"ωB97M-V": "over 800", "PBE0-D3(BJ)": "over 800", "r²SCAN-D4": "over 800", "ωB97M(2)": "over 800", "CCSD(T)": "over 800"}}, "species": [{"species": "WO2Cl", "spin_in_ωB97M-V": "doublet", "spins_relaxed_in_DFT": ["doublet"], "in_PBE0-D3(BJ)": {"ligands": [{"ligand": "Cl", "count": 1, "distances_Å": {"W–Cl": [2.26]}, "summed_bond_order": 0.86, "intrinsic_charge_e": -0.37}, {"ligand": "O", "count": 2, "distances_Å": {"W–O": [1.692]}, "summed_bond_order": 1.89, "intrinsic_charge_e": -0.56}], "centre's_charge_e": {"intrinsic": 1.5, "Bader": 2.32}, "dipole_moment_D": 2.36, "highest_filled_level_eV": -7.91, "orbital_gap_eV": 4.0, "zero_point_energy_kJ_per_mol": 18.5, "entropy_at_298_K_J_per_mol_K": 328, "atoms_Å": "W 0.000 0.000 0.000; Cl 0.496 1.627 1.487; O -1.263 0.223 -1.104; O 1.242 -0.914 -0.697"}}, {"species": "WO2", "spin_in_ωB97M-V": "broken-symmetry singlet", "spins_relaxed_in_DFT": ["singlet", "triplet"], "other_low_spins'_electronic_energies_over_it_kJ_per_mol": {"triplet": {"ωB97M-V": 20.7, "PBE0-D3(BJ)": 12.4, "r²SCAN-D4": 12.0, "ωB97M(2)": 24.8}}, "in_PBE0-D3(BJ)": {"ligands": [{"ligand": "O", "count": 2, "distances_Å": {"W–O": [1.678]}, "summed_bond_order": 2.07, "intrinsic_charge_e": -0.52}], "centre's_charge_e": {"intrinsic": 1.04, "Bader": 1.71}, "atoms_Å": "W 0.000 0.000 0.000; O 0.652 0.683 1.387; O 0.245 -1.656 0.117"}}, {"species": "Cl", "spin_in_ωB97M-V": "doublet"}, {"species": "WOCl", "spin_in_ωB97M-V": "quartet", "spins_relaxed_in_DFT": ["doublet", "quartet"], "other_low_spins'_electronic_energies_over_it_kJ_per_mol": {"broken-symmetry doublet": {"ωB97M-V": 44.9, "PBE0-D3(BJ)": 54.4, "r²SCAN-D4": 35.9, "ωB97M(2)": 51.5}}, "in_PBE0-D3(BJ)": {"ligands": [{"ligand": "Cl", "count": 1, "distances_Å": {"W–Cl": [2.291]}, "summed_bond_order": 0.81, "intrinsic_charge_e": -0.46}, {"ligand": "O", "count": 1, "distances_Å": {"W–O": [1.682]}, "summed_bond_order": 2.06, "intrinsic_charge_e": -0.53}], "centre's_charge_e": {"intrinsic": 0.99, "Bader": 1.51}, "atoms_Å": "W 0.000 0.000 0.000; Cl 1.380 1.275 1.311; O -1.481 0.062 -0.794"}}, {"species": "O", "spin_in_ωB97M-V": "triplet", "other_low_spins'_electronic_energies_over_it_kJ_per_mol": {"broken-symmetry singlet": {"ωB97M-V": 85.8, "PBE0-D3(BJ)": 72.3, "r²SCAN-D4": 61.5, "ωB97M(2)": 87.5}}}], "relaxed_again_in_plane_waves": {"method": "From the same search, relaxed in rev-vdW-DF2 with the spin held, and with vibrations by finite differences. Its entropy is harmonic, at 1 bar, with softer modes raised to 50 cm⁻¹.", "species": [{"species": "WO2Cl", "in_rev-vdW-DF2": {"spin": "doublet", "entropy_at_298_K_J_per_mol_K": 329, "wavenumbers_cm⁻¹_(imaginary_as_negative)": "115 159 313 414 963 1006"}}]}, "notes_on_the_results": {"doubts": ["In ωB97M-V, WO2 is a mixture of spins (⟨S²⟩ is 0.44, against 0.00 for a pure singlet), and its energy isn't corrected for that."]}, "run_times": ["search over shapes, conformers and spins, with the learned potential OrbMol-v2, 3 runs (3 to 4 atoms): 11 to 24 s each on 4 vCPUs (AMD EPYC, Intel Xeon).", "rev-vdW-DF2 relaxations and vibrations in plane waves, in the DFT code (4 atoms): 746 s on 8 vCPUs (AMD EPYC).", "single points in four functionals in plane waves, in the DFT code, 7 runs (1 to 4 atoms): 57 to 320 s each on 8 vCPUs (AMD EPYC).", "PBE0-D3(BJ) relaxations and vibrations, in the DFT code, 5 runs (1 to 4 atoms): 5 to 752 s each on 4 vCPUs (AMD EPYC).", "single points in four functionals, with PBE0's charges and bond orders, in the DFT code, 8 runs (1 to 4 atoms): 4 to 169 s each on 4 vCPUs (AMD EPYC).", "survey of the ways to fall apart, with the learned potential OrbMol-v2 (4 atoms): 22 s on 4 vCPUs (Intel Xeon).", "PBE0 single points without and with spin–orbit coupling, in the DFT code, 5 runs (1 to 4 atoms): 3 to 29 s each on 4 vCPUs (AMD EPYC).", "CCSD(T) in a triple-zeta basis, and MP2 in a quadruple-zeta one, in the DFT code, 3 runs (3 to 4 atoms): 17 to 100 s each on 8 vCPUs (AMD EPYC).", "CCSD(T) in a triple-zeta basis, and MP2 in a quadruple-zeta one, in the DFT code, 2 runs (1 atoms): 3 s each on 4 vCPUs (AMD EPYC)."]}